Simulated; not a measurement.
{"formula": "GeSi3O8", "space_group": "P3_221", "property": "point defect", "of": {"defect": "Sb on Ge's site"}, "method": {"name": "HSE06 supercell at one k-point, with the atoms held where r²SCAN left them after a search in PBEsol, and corrected for its size", "program": "VASP 6.6.1, with our DFT code for the band gap and the permittivities, and pydefect 0.10.1 for the correction", "known_error": "Twenty donors' levels were 0.13 eV from measured ones on average, but the eight deeper than 0.1 eV were 0.3 off and the worst 1.2."}, "notes": ["Charges from +1 to −1 were calculated, in a supercell of 72 atoms whose images lie 9.9 Å apart. There, at one mean-value k-point, away from Γ, VASP relaxed eight defect structures with PBEsol, and then, with r²SCAN, the best at each charge that the defect held. A relaxation stops, often at its first step in the second functional, once it is predicted to gain under 4 meV more in the first or 8 meV in the second, and that gain is counted. One that runs out of steps may have up to 50 meV left. The size correction (after Kumagai and Oba) uses a static permittivity of 4.7 to 5.0 by axis.", "Only the nearest neighbours are listed, so longer bonds may be left out.", "The remaining notes are on the crystal's structure and ground state.", "The gap in r²SCAN is typically 20 to 30% too narrow, by our tests."], "caution": "Some of these results are doubtful; see the notes after them.", "values": {"host_band_gap_eV": 6.97, "stable_charges": [1, 0, -1], "transition_levels": [{"charges": "+1/0", "above_valence_band_eV": 3.72, "below_conduction_band_eV": 3.25}, {"charges": "0/-1", "above_valence_band_eV": 4.42, "below_conduction_band_eV": 2.55}]}, "structure": {"cell": {"a": 9.877, "c": 5.465}, "sites": [["Ge", "3a", 0.2359, 0, "2/3"], ["Si", "3a", 0.7296, 0, "2/3"], ["Si", "6c", 0.232, 0.5026, 0.6811], ["O", "6c", 0.0582, 0.8527, 0.5585], ["O", "6c", 0.0658, 0.3701, 0.5717], ["O", "6c", 0.1408, 0.7072, 0.2306], ["O", "6c", 0.2095, 0.6407, 0.7957]], "relaxed_in": "r²SCAN", "starting_structure": "an ordered model of a disordered alloy, made by putting other elements into a structure from the Materials Project or the Crystallography Open Database and relaxing it with the learned potential PET-OMat"}, "ground_state": {"method": "r²SCAN", "program": "our DFT code", "energy_above_hull_meV_per_atom": 22, "magnetic_order": "none"}, "notes_on_the_results": {"notes": ["VASP then ran HSE06 on three of the defect's structures and on the perfect cell, with the atoms held. Those are the states that were stable in r²SCAN or might become so, and the hybrid hasn't tested any other charge. The valence-band top is the perfect cell's highest level, moved by r²SCAN's step from its k-point to the true top, and the gap of 7.0 eV is HSE06's by our DFT code.", "As the Fermi level rises through the gap, the defect's charge goes from +1 to 0, then −1. (+1/0) lies 3.72 eV above the valence-band top and 3.25 eV below the conduction-band bottom. (0/−1) lies 4.42 eV above the valence-band top and 2.55 eV below the conduction-band bottom.", "Counting from the valence-band top, the study from r²SCAN's energies, in the same gap, has (+1/0) at 3.60 eV; (0/−1) at 4.42 eV.", "At a charge of +1, it has 4 O at 1.87 Å, where Ge had 4 O at 1.73 Å. At a charge of 0, with one unpaired electron and 85% of the atoms' spin on one Sb and two O, it has 4 O at 1.92 to 2.02 Å, where Ge had 4 O at 1.73 Å, and lies 0.3 Å off the site. At a charge of −1, it has 4 O at 1.98 to 2.16 Å, where Ge had 4 O at 1.73 Å, and lies 0.5 Å off the site, and one O atom has moved 1.1 Å away from the defect's site.", "HSE06 often makes so wide a gap too narrow, by a few tenths of an eV or, in the widest, by over 2 eV, so levels may lie further from one edge or both than is given, and one just inside the true gap may be missed."]}, "run_times": {"this_property": ["Our DFT code, r²SCAN single point (36 atoms, 36 k-points): 25 s on 4 vCPUs (AMD EPYC).", "Our DFT code, HSE06 single point with band energies (36 atoms, 16 k-points, bands at 1 k-point): 73 s on 16 vCPUs (AMD EPYC).", "Our DFT code, r²SCAN single point with band energies (36 atoms, 45 k-points, bands at 4 k-points): 38 s on 4 vCPUs (AMD EPYC).", "Our DFT code, r²SCAN DFPT Γ-point phonons, permittivity and Born charges with their ground state (36 atoms, 36 k-points, 36-point k-mesh for the density and further k-points of its own for the field's response): 1.9 min on 16 vCPUs (AMD EPYC).", "pydefect, finite-size charge corrections, 9 runs: 2 to 3 s each on 4 vCPUs (AMD EPYC), summing to 25 s.", "Its runs, timed or not, include those on the perfect crystal, and the semilocal search for the defect's structures."]}}